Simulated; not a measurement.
{"fragment": "Ru(PF2)(PF3)2", "formula": "RuP3F8", "face": "Ru(0001)", "about": "Part of a network of reactions for the thermal atomic layer deposition of Ru on itself. The slab was cut from the crystal at rev-vdW-DF2's lattice (a = 2.711, c = 4.276 Å), and is 6.4 Å thick, with its lowest 50% of atoms held. In rev-vdW-DF2's tests of this slab with Cl, CO and an adatom, a finer k-mesh than the energies' moved an energy of adsorption by up to 0.01 eV (0.5%), a wider cell (where the site was the same) by 0.01 eV (0.6%), and more held layers by 0.07 eV (3.3%), where the percentages are of those energies' mean size.", "method": "Plane-wave PAW DFT. rev-vdW-DF2 made the structures and vibrations, from starts that learned potentials proposed, and r²SCAN+rVV10, optB88-vdW and RPBE are single points on those structures. optB88-vdW is close kin to rev-vdW-DF2, so their agreement shows little, and RPBE has no dispersion, so it binds large fragments too weakly. A star marks what is adsorbed. Each fragment is alone in its cell on a clean face, where a film that grows is crowded and rough. Energies are electronic, with no zero-point energy unless they say so. The slab is Ru100, with its lowest 50 atoms held, in a cell of 1.59 nm² by 25 Å, with a dipole correction. Its k-mesh is 2×2 shifted for structures and 3×3 shifted for energies, which are extrapolated from a Gaussian smearing of 0.2 eV. Each energy had a search for lower electronic states. rev-vdW-DF2's also tested for a magnet, and the other methods have spin only where it found one. Free molecules and solids were relaxed in rev-vdW-DF2 too, in cells and meshes of their own, and each method has one cutoff for them and the slab. Atoms count as bonded within 1.22 times the sum of their covalent radii plus 0.1 Å, and hollows of different stacking aren't told apart. Wavenumbers are with the slab held still, so by the reduced mass the stretch of a bond to one of its atoms is too low, by up to about half where that atom is much the lighter.", "search": "The learned potential PET-MAD relaxed 112 starts, which were made by docking it at random sites. It then tried 96 changes to the lowest. Another learned potential relaxed 144 more starts. DFT relaxed 4 of the proposed structures.", "known_errors": ["Against 9 binding energies of H, O and small molecules on Ru, Rh and Ir, derived from measurements, the mean absolute error was 0.33 eV (29% of the mean size) in rev-vdW-DF2, 0.49 (43%) in r²SCAN+rVV10, 0.33 (29%) in optB88-vdW and 0.29 (25%) in RPBE. In rev-vdW-DF2, all of them were too strong. RPBE's error is mostly that of NH₃ and two alkanes, which it binds too weakly or not at all. In rev-vdW-DF2, 7 differences between them of over 0.2 eV (0.61 on average) were 25% off, and 100% had the right sign. So rev-vdW-DF2 missed our pass mark (0.2 eV and 25%, with differences under 50% off and 85% right in sign). Trends between faces are barely tested. No measured case had a halogen, a precursor or a large ligand, or was on Mo or a compound.", "In all 26 whole reactions that were checked against tabulated enthalpies (of metal halides, carbonyls and RuO₄), all four methods put the way from the gaseous precursor to the film too far uphill, by a mean 1.6 to 1.9 eV a molecule (47% to 57% of the mean size). Their spread doesn't show this error, and how it's shared among the steps is unknown.", "A random 75 early fragments were searched again, about three times as hard and from another seed. In rev-vdW-DF2 that found a state over 0.1 eV lower (3% of a mean formation energy) in 6 of them, by at most 0.8 eV. The larger ones among them had had about 50 to 65 starts on PET-MAD, where later ones have 112."], "first_starts_that_became_something_else_on_PET-MAD": {"Ru(PF2)2F(PF3)*": 18, "Ru(PF2)2(PF3)* + F*": 16, "Ru(PF)F(PF3)2*": 4, "Ru(PF2)3F* + F*": 4, "others": 17}, "formation_energy_eV": {"reaction": "Ru(solid) + 8 HF(g) + 3 PH3(g) → Ru(PF2)(PF3)2* + 8.5 H2(g)", "rev-vdW-DF2": -7.58, "r²SCAN+rVV10": -8.55, "optB88-vdW": -7.99, "RPBE": -5.04, "range": "3.51 eV, 48% of their mean size (0.97 eV without RPBE)", "signs": "agree"}, "in_rev-vdW-DF2": {"bonded": "Ru to 3 Ru; P to 3 Ru", "bonds_to_the_slab_Å": {"Ru1–Ru(s)": [2.55, 2.58, 2.88], "P11–Ru(s)": [2.33, 2.8, 2.86]}, "own_bonds_Å": {"Ru1–P3": 2.21, "F2–P3": 1.59, "P3–F4": 1.58, "P3–F5": 1.58, "Ru1–P7": 2.21, "F6–P7": 1.57, "P7–F8": 1.58, "P7–F9": 1.58, "Ru1–P11": 2.28, "F10–P11": 1.62, "P11–F12": 1.62}, "bader_charge_e": -0.28, "bader_charges_e": {"Ru1": -0.07, "F2": -0.81, "P3": 2.35, "F4": -0.8, "F5": -0.79, "F6": -0.79, "P7": 2.39, "F8": -0.8, "F9": -0.8, "F10": -0.8, "P11": 1.43, "F12": -0.8}, "work_function_eV": {"clean": 5.29, "with_it": 5.72}, "d_band_centre_of_the_bonded_atoms_when_clean_eV": -1.46, "largest_move_of_a_slab_atom_Å": 0.1, "wavenumbers_cm-1": "24 26 29 31 35 48 58 67 73 120 154 163 174 179 183 191 202 255 280 287 340 346 352 361 372 383 484 493 709 723 762 798 812 819 829 853", "poses_and_their_eV_above_it_on_the_structures_mesh": [["Ru to 3 Ru; P to 3 Ru", 0.0], ["Ru to 3 Ru; P to 1 Ru", 0.02]], "structure_Å": "Ru1 0.00 0.00 2.09; F2 3.03 0.98 3.00; P3 1.51 0.84 3.47; F4 1.34 2.32 4.01; F5 1.80 0.14 4.85; F6 -1.33 -0.50 5.06; P7 -1.62 -0.02 3.59; F8 -2.93 -0.87 3.35; F9 -2.32 1.36 3.94; F10 1.69 -2.63 3.01; P11 0.39 -2.24 2.13; F12 -0.65 -3.00 3.11; Ru(s) -1.06 -1.04 -0.02; Ru(s) 1.76 -0.98 0.03; Ru(s) 0.40 1.40 -0.01; Ru(s) 0.40 -3.33 0.07"}, "run_times": ["a search for a fragment's poses with the learned potential PET-MAD (112 atoms): 1,137 s on 16 vCPUs (AMD EPYC).", "relaxations with a learned potential, and not DFT (112 atoms): 42 s on one shared H100.", "rev-vdW-DF2 relaxation of a slab, 5 runs (100 to 112 atoms): 82 to 883 s each on 16 vCPUs (AMD EPYC).", "rev-vdW-DF2 single point on a slab, with a search for lower electronic states, 4 runs (100 to 112 atoms): 47 to 1,346 s each on 16 vCPUs (AMD EPYC).", "r²SCAN+rVV10 single point on a slab, with a search for lower electronic states, 2 runs (100 to 112 atoms): 266 to 479 s each on 16 vCPUs (AMD EPYC).", "optB88-vdW single point on a slab, with a search for lower electronic states, 2 runs (100 to 112 atoms): 78 to 130 s each on 16 vCPUs (AMD EPYC).", "RPBE single point on a slab, with a search for lower electronic states, 2 runs (100 to 112 atoms): 54 to 125 s each on 16 vCPUs (AMD EPYC).", "rev-vdW-DF2 force constants of an adsorbate by finite differences in the DFT code, 2 runs (112 atoms): 1,547 to 1,589 s each on 16 vCPUs (AMD EPYC)."]}